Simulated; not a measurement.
{"formula": "NiCl2", "space_group": "R-3m", "property": "lattice thermal conductivity", "of": {"temperature_K": 300}, "method": {"name": "the phonons' Boltzmann equation with three-phonon, four-phonon and isotope scattering but none by spins, and wave-like tunnelling between branches, on forces from r²SCAN+U+rVV10", "program": "The DFT code, phono3py 4.13 and FourPhonon 1.3, with our own scripts for the force constants", "known_error": "In our test of r²SCAN+rVV10 near 300 K on 14 crystals of layers or chains, and none of molecules, it was typically a factor of 1.4 from the measured value, and mostly too high. None of those was a metal or a magnet, or held hydrogen."}, "notes": ["The conductivity is a mean over directions, for the perfect lattice as it is at 0 K, whether or not that survives to this temperature.", "The force constants were fitted to the forces in 92 randomly displaced supercells, with Born charges found by perturbation theory with PBEsol+U, on the crystal as relaxed in that, with a U of 6.2 eV on Ni.", "Across weak bonds the value is the least sure: in three layered crystals, other random supercells moved it by 11 to 24%, and the ratio of the best direction to the worst by up to 37%.", "The forces are those of the antiferromagnetic state that was calculated, at 0 K. Heat that the spins carry is left out, and so is their scattering of phonons. That scattering would lower the lattice's part, above all where the spins are disordered. In our test at 300 K, MnF₂, MnO and MnTe, and NiO and Fe₂O₃ with a U, came out at 0.7 to 1.4 times their measured conductivities, but Cr₂O₃ at 3.4 times.", "The strongest bonds set the cubic forces' share, which says little of a loosely held atom.", "The carriers' medians are weighted by the heat that each mode carries, and that of the free path needn't be the product of the other two. These medians follow whichever modes still carry the heat, so more scattering can raise them.", "The carriers' speed along a direction is only its part that way, and the figures that name no direction are of the mean.", "Branches are counted from the lowest at each wavevector.", "The phonons' mesh has 5,415 wavevectors, and a listed mode's share of the heat is that of all its equivalent wavevectors together. The modes nearest Γ also stand for the longer waves that the mesh misses, so their shares, and those of the lowest frequencies, depend on the mesh.", "Tunnelling between branches is in the conductivity, and is left out of the shares of the heat and of the medians.", "The grains' walls are taken to scatter every phonon. The values by axis within one grain include tunnelling.", "The heat capacity and the diffusivity too are the vibrations' alone.", "Wavevectors q are in the reciprocal axes of the conventional cell.", "The remaining notes are on the crystal's structure and ground state.", "In our tests on five chlorides and bromides, the gap in r²SCAN with a U was up to 1.5 eV too narrow.", "r²SCAN+U+rVV10 can choose the wrong magnetic order, or give one to a crystal that really has none."], "caution": "Some of these results are doubtful; see the notes after them.", "structure": {"cell": {"a": 3.467, "c": 17.229}, "sites": [["Ni", "3a", 0, 0, 0], ["Cl", "6c", 0, 0, 0.2562]], "relaxed_in": "r²SCAN+U+rVV10 (U = 2.4 eV on Ni)", "starting_structure": "a measured one from the Crystallography Open Database"}, "values": {"conductivity_W_per_m_K": 11, "conductivity_by_axis_W_per_m_K": {"a": 15, "b": 15, "c": 1.5}, "isotopically_pure_conductivity_W_per_m_K": 11, "conductivity_in_100_nm_grains_W_per_m_K": 7.9, "conductivity_by_axis_within_one_100_nm_grain_W_per_m_K": {"a": 11, "b": 11, "c": 0.88}, "frequency_below_which_heat_is_carried_in_100_nm_grains_cm-1": {"50%": 102, "90%": 186}, "percent_of_heat_by_the_lowest_three_branches_in_100_nm_grains": 89, "lattice_thermal_diffusivity_mm2_per_s": 5.5, "isochoric_heat_capacity_MJ_per_m3_K": 1.92, "heat_carriers": {"median_free_path_nm": 21, "median_speed_km_per_s": 2.9, "median_lifetime_ps": 6.1, "percent_of_heat_capacity_that_carries_half_the_heat": 5.8}, "heat_carriers_along_the_best_direction": {"median_speed_km_per_s": 2.4, "median_lifetime_ps": 6.0, "percent_of_heat_capacity_that_carries_half_the_heat": 3.9}, "heat_carriers_along_the_worst_direction": {"median_speed_km_per_s": 1.6, "median_lifetime_ps": 23, "percent_of_heat_capacity_that_carries_half_the_heat": 0.2}, "frequency_below_which_heat_is_carried_cm-1": {"50%": 91, "90%": 167}, "percent_of_heat_by_frequency_cm-1": {"0 to 25": 6, "25 to 50": 17, "50 to 75": 19, "75 to 100": 13, "100 to 125": 18, "125 to 150": 12, "150 to 175": 5, "175 to 200": 3, "200 to 225": 3, "over 225": 3}, "percent_of_heat_by_branch": {"1": 21, "2": 34, "3": 36, "4": 2, "5": 4, "6": 1, "7 to 9": 3}, "modes_that_carry_the_most_heat": [{"branch": 3, "at": "q = (1/19, 0, 0)", "equivalent_wavevectors": 6, "frequency_cm-1": 32, "speed_km_per_s": 5.3, "lifetime_ps": 39, "percent_of_heat": 1.8}, {"branch": 3, "at": "q = (0, 1/19, 1/5)", "equivalent_wavevectors": 6, "frequency_cm-1": 32, "speed_km_per_s": 5.2, "lifetime_ps": 39, "percent_of_heat": 1.4}, {"branch": 3, "at": "q = (1/19, 0, 1/5)", "equivalent_wavevectors": 6, "frequency_cm-1": 32, "speed_km_per_s": 5.2, "lifetime_ps": 34, "percent_of_heat": 1.2}, {"branch": 2, "at": "q = (1/19, 0, 0)", "equivalent_wavevectors": 6, "frequency_cm-1": 19, "speed_km_per_s": 3.3, "lifetime_ps": 60, "percent_of_heat": 1.0}, {"branch": 3, "at": "q = (1/19, 1/19, 1/5)", "equivalent_wavevectors": 12, "frequency_cm-1": 54, "speed_km_per_s": 5.1, "lifetime_ps": 17, "percent_of_heat": 0.9}, {"branch": 3, "at": "q = (0, 1/19, 2/5)", "equivalent_wavevectors": 6, "frequency_cm-1": 34, "speed_km_per_s": 4.9, "lifetime_ps": 32, "percent_of_heat": 0.8}, {"branch": 2, "at": "q = (1/19, 0, 1/5)", "equivalent_wavevectors": 6, "frequency_cm-1": 20, "speed_km_per_s": 3.2, "lifetime_ps": 58, "percent_of_heat": 0.8}, {"branch": 3, "at": "q = (1/19, 1/19, 2/5)", "equivalent_wavevectors": 12, "frequency_cm-1": 55, "speed_km_per_s": 5.0, "lifetime_ps": 16, "percent_of_heat": 0.7}], "heat_capacity_weighted_anharmonic_linewidth_percent_of_frequency": 1.2, "cubic_forces_at_classical_thermal_displacements_percent_of_harmonic": 18, "four_phonon_percent_of_heat_carrying_phonons_scattering": 8, "tunnelling_percent_of_conductivity": 1}, "ground_state": {"method": "r²SCAN+U+rVV10", "program": "dft", "energy_above_hull_meV_per_atom": 0, "magnetic_order": "antiferromagnetic"}, "notes_on_the_results": {"notes": ["The conductivity would be 10% higher without four-phonon scattering, and 7% lower in the relaxation-time approximation.", "Our own correction for the longest sound waves, which phono3py's mesh samples poorly, gives 4% of the conductivity.", "By the fitted force constants, the lowest optical mode at Γ is 174 cm⁻¹, moving the atoms mostly perpendicular to c, with 100% of its kinetic energy on Cl; and the lowest mode of the waves that double the cell, at q = (0, 0, 3/2), is 26 cm⁻¹, moving the atoms mostly perpendicular to c, with 54% of its kinetic energy on Cl and 46% on Ni. Under 40 cm⁻¹ the fit can be off by tens of cm⁻¹, and can hide a weak instability. A mode can be low because its atoms are heavy, so these shares needn't show which atom is held most loosely.", "A separate calculation of its harmonic spectrum, by frozen waves, found no imaginary mode at its own wavevectors."]}, "run_times": {"this_property": ["Drawing of randomly displaced supercells: 2 s on 4 vCPUs (Intel Xeon).", "r²SCAN+U+rVV10 single point, 86 runs (spin-polarised): from 10 s (18 atoms, 4 k-points) to 24 s (30 atoms, 4 k-points) on 4 vCPUs (AMD EPYC), summing to 25 min.", "r²SCAN+U+rVV10 single point, 10 runs (spin-polarised): from 6 s (24 atoms, 8 k-points) to 16 s (30 atoms, 12 k-points) on 16 vCPUs (AMD EPYC), summing to 1.9 min.", "PBEsol+U single point (6 atoms, 100 k-points, spin-polarised): 5 s on 4 vCPUs (AMD EPYC).", "PBEsol+U relaxation, 3 runs (6 atoms, spin-polarised): from 7 s (100 k-points, 2 steps) to 13 s (100 k-points, 9 steps) on 4 vCPUs (AMD EPYC), summing to 29 s.", "PBEsol+U single point with band energies, 3 runs (6 atoms, 289 k-points, spin-polarised): from 9 s (bands at 11 k-points) to 13 s (bands at 60 k-points) on 4 vCPUs (AMD EPYC), summing to 33 s.", "PBEsol+U DFPT permittivity and Born charges with their ground state (6 atoms, 128 k-points, further k-points of its own for the field's response, spin-polarised): 26 s on 4 vCPUs (AMD EPYC).", "phono3py and FourPhonon, phonon Boltzmann transport with three-phonon scattering and randomly sampled four-phonon processes, after a fit of force constants to given forces (3 atoms, 5,415 three-phonon q-points): 4.0 min on 16 vCPUs (AMD EPYC).", "Together these used 3.4 vCPU-hours."]}}